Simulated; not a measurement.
{"formula": "Y3Ni4Al2", "space_group": "C2/m", "property": "relaxed structure and formation energy", "method": {"name": "r²SCAN", "program": "dft", "known_error": "On alloys and other crystals with few anions or none in our tests, it missed measured formation enthalpies by 0.05 eV per atom and volumes by 1.5% on average. Its competing phases and elements may have used any of our builds. Put on one zero, their energies agreed within 0.13 meV per atom in nine of ten, but about one magnetic run in fifty ended in another state."}, "notes": ["A learned potential took the relaxation's first steps, and DFT finished it. No distortion of lower symmetry was looked for, except any that an order of spins or orbitals brings, so the crystal may be unstable against one.", "The hull is built from a list of measured and predicted phases of these elements, in the same method. Most of those were relaxed by a learned potential and then loosely by DFT, which in a few left the potential's cell as it was.", "In our tests the cohesive energies of 22 transition metals missed by 0.4 eV per atom on average, and a compound carries its elements' errors in proportion.", "The states at the Fermi level are averaged over about 0.1 eV.", "A label such as Y1 counts that element's sites, in the structure's order.", "The formation energy is relative to hcp Y (ferromagnetic in r²SCAN, unlike the real metal; the moments lower that metal by about 40 meV per Y atom), ferromagnetic fcc Ni and fcc Al.", "Our list of phases has no other structure of this formula, so none was compared."], "structure": {"cell": {"a": 9.772, "b": 4.085, "c": 8.15, "beta": 97.93}, "sites": [["Y", "2a", 0, 0, 0], ["Y", "4i", 0.3747, 0, 0.6187], ["Ni", "4i", 0.0845, 0, 0.6347], ["Ni", "4i", 0.2663, 0, 0.913], ["Al", "4i", 0.3221, 0, 0.213]], "relaxed_in": "r²SCAN", "before_relaxation": {"source": "a calculated one from the Open Quantum Materials Database", "space_group": "C2/m", "cell": {"a": 9.78, "b": 4.115, "c": 8.198, "beta": 98.07}, "sites": [["Y", "2a", 0, 0, 0], ["Y", "4i", 0.3746, 0, 0.619], ["Ni", "4i", 0.0834, 0, 0.6343], ["Ni", "4i", 0.2685, 0, 0.9142], ["Al", "4i", 0.3215, 0, 0.2153]]}}, "values": {"formation_energy_eV_per_atom": -0.54, "energy_above_hull_meV_per_atom": 0, "cohesive_energy_eV_per_atom": 4.78, "band_gap_eV": 0.0, "states_at_fermi_level_per_eV_per_atom": 0.59, "unenhanced_sommerfeld_coefficient_mJ_per_K2_per_mol_of_atoms": 1.4, "density_g_per_cm3": 5.72, "volume_Å3_per_atom": 17.9, "magnetic_order": "none", "dimensions_of_bonding": 3, "is_polar": false, "nearest_neighbours_Å": {"Ni–Al": 2.39, "Y–Ni": 2.75}, "neighbours": {"Y1": "8 Ni (2 at 2.79, 4 at 3.07 and 2 at 3.20 Å) and 6 Al (4 at 3.32 and 2 at 3.38 Å)", "Y2": "6 Ni at 2.75 to 2.97 Å, 4 Al (1 at 3.09, 2 at 3.24 and 1 at 3.28 Å) and 3 Y (1 at 3.32 and 2 at 3.54 Å)", "Ni1": "2 Al at 2.50 Å, 2 Ni at 2.56 and 2.68 Å and 6 Y at 2.86 to 3.20 Å", "Ni2": "3 Al (2 at 2.39 and 1 at 2.43 Å), 3 Ni (2 at 2.53 and 1 at 2.68 Å) and 4 Y (1 at 2.75, 1 at 2.79 and 2 at 3.07 Å)", "Al": "5 Ni (2 at 2.39, 1 at 2.43 and 2 at 2.50 Å) and 7 Y at 3.09 to 3.38 Å [icosahedron]"}, "lowest_mixture_of_other_formulas": [{"formula": "Y3Ni6Al2", "space_group": "Im-3m", "share_of_atoms": 0.407, "formation_energy_eV_per_atom": -0.528, "structure_is_from": "the Materials Project"}, {"formula": "Y2Ni2Al", "space_group": "Immm", "share_of_atoms": 0.37, "formation_energy_eV_per_atom": -0.519, "structure_is_from": "the Materials Project"}, {"formula": "YNiAl", "space_group": "Pnma", "share_of_atoms": 0.222, "formation_energy_eV_per_atom": -0.598, "structure_is_by_analogy": true}], "energy_above_that_mixture_meV_per_atom": 0}, "notes_on_the_results": {"notes": ["The relaxed crystal is itself among the listed phases, one from OQMD.", "No lower state came from starting with parallel or opposed spins."]}, "run_times": {"relaxation_and_ground_state": ["The learned potential PET-OMat, first guess at the structure, which DFT may not use (9 atoms): 9 s on 4 vCPUs (AMD EPYC).", "r²SCAN single point, 4 runs (9 atoms): from 10 s (225 k-points, light settings) to 16 s (60 k-points, spin-polarised) on 4 vCPUs (AMD EPYC), summing to 48 s.", "r²SCAN single point, 9 runs: from 9 s (9 atoms, 225 k-points, spin-polarised, light settings) to 19 s (18 atoms, 120 k-points, spin-polarised, light settings) on 16 vCPUs (AMD EPYC), summing to 1.9 min.", "r²SCAN relaxation (9 atoms, 240 k-points, 5 steps): 12 s on 16 vCPUs (AMD EPYC).", "r²SCAN single point with band energies (9 atoms, 288 k-points, bands at 368 k-points): 12 s on 16 vCPUs (AMD EPYC).", "Together these used 40 vCPU-minutes."]}}